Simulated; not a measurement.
{"formula": "KAc2Cl7", "space_group": "R-3m", "property": "electric field gradients and quadrupole couplings", "method": {"name": "r²SCAN+rVV10", "program": "dft", "known_error": "In our tests on 74 crystals, 83 quadrupole couplings of various elements lay typically 10% from the measured ones, and within 25% four times in five, though small ones can be far off."}, "notes": ["The gradients are for atoms at rest. Vzz is the tensor's principal value of largest size. A coupling is the size of eQVzz/h, for the isotope's tabulated quadrupole moment Q (Stone, IAEA, INDC(NDS)-0833, 2021). A site's number counts its element's sites in the structure's order.", "We haven't compared a gradient at Ac with measurement, so the known error doesn't cover it.", "The values leave out spin–orbit coupling.", "The remaining notes are on the crystal's structure and ground state.", "The gap of a halide in r²SCAN+rVV10 is typically 25 to 35% too narrow, by our tests."], "values": {"sites": {"K": {"Vzz_1e21_V_per_m2": 0.78, "asymmetry": 0.0, "isotope": "39K", "quadrupole_coupling_size_MHz": 1.14, "highest_NQR_line_MHz": 0.569}, "Ac": {"Vzz_1e21_V_per_m2": -18.6, "asymmetry": 0.0}, "Cl1": {"Vzz_1e21_V_per_m2": 5.59, "asymmetry": 0.0, "Vzz_axis": "along c (towards a neighbouring Ac)", "isotope": "35Cl", "quadrupole_coupling_size_MHz": 11.0, "highest_NQR_line_MHz": 5.52}, "Cl2": {"Vzz_1e21_V_per_m2": -2.8, "asymmetry": 0.0, "Vzz_axis": "along c (towards a neighbouring K)", "isotope": "35Cl", "quadrupole_coupling_size_MHz": 5.53, "highest_NQR_line_MHz": 2.76}, "Cl3": {"Vzz_1e21_V_per_m2": -3.72, "asymmetry": 0.0, "Vzz_axis": "along c", "isotope": "35Cl", "quadrupole_coupling_size_MHz": 7.36, "highest_NQR_line_MHz": 3.68}, "Cl4": {"Vzz_1e21_V_per_m2": 1.89, "asymmetry": 0.0, "Vzz_axis": "along c (towards a neighbouring Ac)", "isotope": "35Cl", "quadrupole_coupling_size_MHz": 3.74, "highest_NQR_line_MHz": 1.87}}}, "structure": {"cell": {"a": 5.097, "c": 41.97}, "sites": [["K", "3a", 0, 0, 0], ["Ac", "6c", 0, 0, 0.431], ["Cl", "3b", 0, 0, 0.5], ["Cl", "6c", 0, 0, 0.0789], ["Cl", "6c", 0, 0, 0.2173], ["Cl", "6c", 0, 0, 0.3633]], "relaxed_in": "r²SCAN+rVV10", "starting_structure": "a calculated one from the Alexandria database"}, "ground_state": {"method": "r²SCAN+rVV10", "program": "dft", "energy_above_hull_meV_per_atom": 93, "magnetic_order": "none"}, "notes_on_the_results": {"notes": ["By Löwdin's projections, Cl1's p orbital along the axis of Vzz holds 1.73 electrons, and the two across it 1.85 each on average; Cl2's p orbital along the axis of Vzz holds 1.85 electrons, and the two across it 1.78 each on average; Cl3's p orbital along the axis of Vzz holds 1.84 electrons, and the two across it 1.77 each on average. These counts move charge from anions to cations, so they compare only between sites with like neighbours, and to about 0.03 electron. In our tests an imbalance of under 0.2 electron followed the gradient poorly.", "The remaining notes are on the crystal's structure and ground state.", "Another structure of this formula, one built by analogy with a form of KSm₂Cl₇, in space group P2_1/c, lies 32 meV per atom below the crystal."]}, "run_times": {"this_property": ["r²SCAN+rVV10 single point with electric field gradients (10 atoms, 128 k-points): 32 s on 4 vCPUs (Intel Xeon).", "r²SCAN+rVV10 single point (10 atoms, 128 k-points): 53 s on 4 vCPUs (Intel Xeon).", "Together these used 5.7 vCPU-minutes."]}}